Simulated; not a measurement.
{"molecule": "Si(NH2)(NMe2)3", "what": "How aminotris(dimethylamino)silane ionises, takes up an electron and breaks into ions, in the gas", "formula": "C6H20N4Si", "ligands": {"NH2": "amido", "NMe2": "dimethylamido"}, "about": "Each species is calculated as one molecule in vacuum, in its lowest form found. Molecules are chosen to fill series, and some have never been made.", "series": ["The ions of Si(NMe2)3X, in the gas", "The ions of Si(NH2)X3, in the gas", "The ions of Si(NH2)₄₋ₙ(NMe2)ₙ, in the gas", "The ions of Si(NH2)(NMe2)ₙ, in the gas", "Ions by the loss of X from Si(NMe2)3X, in the gas", "Ions by the loss of NH2 from Si(NH2)X3, in the gas", "Ions by the loss of NH2 from Si(NH2)(NMe2)ₙ, in the gas", "Ions by the loss of NMe2 from Si(NMe2)3X, in the gas", "Ions by the loss of X from Si(NH2)X3, in the gas", "Ions by the loss of NMe2 from Si(NH2)(NMe2)ₙ, in the gas"], "method": {"program": "PySCF 2.15.1, with density fitting. Our own code converges most of its orbitals, by direct minimisation, moves the atoms, and does some of its sums in a faster order.", "structures": "Relaxed in ωB97X-D3(BJ) and def2-TZVP (def2-SVP on C and H past 12 atoms), with core potentials beyond Kr, and with diffuse s and p functions for an anion. Differences of its forces gave the harmonic vibrations. Hirshfeld's charges and spins rest on spherical, spin-restricted Hartree–Fock atoms in their ground configurations, with fractional fillings.", "search": "A neutral's shapes, conformers and spins were searched with the learned potential OrbMol-v2, and then with DFT. Each ion was relaxed in its likely spins, first in def2-SVP, from the neutral's structure, from forms that the potential proposed and, with up to 8 atoms, from stretched and bent ones. NMe2⁺ also started with a hydrogen moved on to the radical's N, O or S. An ion is given in the lowest form that any start reached, even if its bonds changed. Other isomers weren't searched for, and may lie lower.", "energies": "Differences of single points on those structures, with all electrons and scalar relativity (X2C), in x2c-TZVPPall with diffuse s, p and d functions (on H, x2c-TZVPall with a diffuse s). Each electronic state is the lowest found in ωB97X-D3(BJ), and the other methods start from it. Open shells are unrestricted, and so is a singlet where that was found to lower it. The main method is ωB97M-V, whose VV10 term is added after convergence, and B2GP-PLYP is a double hybrid. Each species has the spin that is lowest in ωB97M-V, unless all three other functionals put another lower. PBE0, and r²SCAN more so, tend to spread a hole or an extra electron too widely, which makes such ions too stable. An anion counts only if it holds its electron, in ωB97M-V and at its own structure, since the energy of one that doesn't depends on the basis.", "shared_terms": "Every method's value includes the same spin–orbit shift, from two-component X2C with Boettger's screening, in a split-valence basis, with 30% exact and 70% non-collinear Slater exchange, whose spin part is scaled where a transition metal's spin would otherwise change. In tests that scaling itself lowered a state by up to 0.14 eV (2% of an ionisation energy), and which states had it isn't recorded. The shift can also miss much of a degenerate level's lowering, which matters most in small radicals of heavy metals. Adiabatic values and thresholds are for 0 K, with the same unscaled zero-point energies. Vertical ones have none. An affinity is positive where the anion lies below the neutral.", "neutrals_whose_search_was_refined_in_PBE0-D3(BJ)_in_dft": ["Si(NH2)(NMe2)3", "Si(NMe2)3", "NH2", "Si(NH2)(NMe2)2", "NMe2"]}, "checks_against_measurements": ["On 58 measured vertical ionisation energies of main-group molecules (all closed-shell, and mostly halides, hydrides and organics), ωB97M-V is off by a mean of 0.14 eV (1.3%), which passes the limit of 3% that was set beforehand, as do its trends. It had no case like this one, so this counts as unchecked.", "On 34 measured adiabatic ionisation energies of main-group molecules (mostly small hydrides, halides and alkyls, and none of Ga, In, Sn or Zn), ωB97M-V is off by a mean of 0.16 eV (1.6%), which passes the limit of 3% that was set beforehand, as do its trends. It had no case like this one, so this counts as unchecked.", "On 16 measured thresholds of dissociative ionisation (of halomethanes, three hydrides and three carbonyls), ωB97M-V is off by a mean of 0.25 eV (2.1%), which passes the limit of 3% that was set beforehand, as do its trends. It had no case like this one, so this counts as unchecked.", "Vertical affinities and the other thresholds have no check of their own."], "check_of_the_search": "120 of these molecules, of up to 25 atoms, were drawn at random and calculated again from other starts, with twice the search. Of 63 main-group ones, 59 kept their ionisation energies and adiabatic affinity within 0.05 eV (about 0.5% of an ionisation energy), and in 1 a value changed by over 0.2 eV or only one search found the ion. Of 57 with a transition metal, 54 kept their ionisation energies and adiabatic affinity within 0.05 eV (about 0.5% of an ionisation energy), and in none a value changed by over 0.2 eV or only one search found the ion.", "check_in_a_second_code": "Psi4 1.11 repeated ωB97M-V's single points for 56 small molecules drawn at random, from its own first guess and with no search for the electronic state. Of 99 adiabatic ionisation energies and affinities, 88 agree within 0.02 eV (about 0.2% of an ionisation energy, or 1% of an affinity), and 9 differ by over 0.1 eV. In 8 of those Psi4's total energies are the higher, as they would be if it stopped in a higher state. The median difference is 0.3 meV. ", "ionisation": {"vertical_ionisation_energy": {"eV": {"ωB97M-V": 7.91, "PBE0-D3(BJ)": 7.42, "r²SCAN-D4": 7.08, "B2GP-PLYP-D3(BJ)": 7.93}, "agreement": "They agree on its sign, and span 0.85 eV (11% of ωB97M-V's).", "of_which_eV": {"spin–orbit": 0.0}}, "adiabatic_ionisation_energy": {"eV": {"ωB97M-V": 7.24, "PBE0-D3(BJ)": 6.93, "r²SCAN-D4": 6.71, "B2GP-PLYP-D3(BJ)": 7.08}, "agreement": "They agree on its sign, and span 0.53 eV (7% of ωB97M-V's).", "of_which_eV": {"zero-point": -0.01, "spin–orbit": 0.0}}, "the_ion's_relaxation_from_the_neutral's_structure_in_ωB97M-V_eV": -0.66, "the_orbital_that_is_emptied_in_ωB97M-V": {"percent_on": {"N 2p": 76, "H 1s": 17}, "rms_radius_Å": 2.1, "without_that_electron_it_is_a": "doublet"}}, "attachment": {"notes": ["At the neutral's structure, Si(NH2)(NMe2)3⁻ isn't bound in these calculations, so no vertical affinity is given.", "No form of Si(NH2)(NMe2)3⁻ was found that holds its electron and lies less than 1 eV above Si(NH2)(NMe2)3, in ωB97X-D3(BJ) and without zero-point energy."]}, "breaking": {"a_threshold_is": "The least energy that an electron has to bring, for two parts at rest in their lowest forms. An ion can appear later than that, since no barrier or rate of breaking is calculated, and attachment happens only at the molecule's resonances, which aren't calculated either. A negative threshold means that the step gives out energy. To break a bond into neutrals or an ion pair, an electron usually has to excite the molecule first, which can take several eV more than the energy given. Only the breaks that are listed were calculated, and another, such as one within a ligand or the loss of H2 or HX, may need less.", "breaks": [{"parts": [{"species": "Si(NMe2)3", "name": "tris(dimethylamido)silicon", "spins": {"Si(NMe2)3": "doublet", "Si(NMe2)3⁺": "singlet", "Si(NMe2)3⁻": "singlet"}, "in_ωB97M-V_eV": {"adiabatic ionisation energy": 4.78, "adiabatic electron affinity": 1.13}}, {"species": "NH2", "name": "amino radical", "spins": {"NH2": "doublet", "NH2⁺": "triplet", "NH2⁻": "singlet"}, "in_ωB97M-V_eV": {"adiabatic ionisation energy": 11.11, "adiabatic electron affinity": 0.67}}], "thresholds": [{"bond dissociation energy at 0 K": "Si(NH2)(NMe2)3 → Si(NMe2)3 + NH2", "eV": {"ωB97M-V": 4.83, "PBE0-D3(BJ)": 4.53, "r²SCAN-D4": 4.39, "B2GP-PLYP-D3(BJ)": 4.68}, "agreement": "They agree on its sign, and span 0.44 eV (9% of ωB97M-V's).", "of_which_eV": {"zero-point": -0.23, "spin–orbit": 0.0}}, {"dissociative ionisation": "e⁻ + Si(NH2)(NMe2)3 → Si(NMe2)3⁺ + NH2 + 2 e⁻", "eV": {"ωB97M-V": 9.61, "PBE0-D3(BJ)": 9.52, "r²SCAN-D4": 9.41, "B2GP-PLYP-D3(BJ)": 9.48}, "agreement": "They agree on its sign, and span 0.20 eV (2% of ωB97M-V's).", "of_which_eV": {"zero-point": -0.11, "spin–orbit": 0.0}, "dissociation_energy_of_Si(NH2)(NMe2)3⁺_into_these_in_ωB97M-V_eV": 2.37}, {"dissociative ionisation": "e⁻ + Si(NH2)(NMe2)3 → Si(NMe2)3 + NH2⁺ + 2 e⁻", "eV": {"ωB97M-V": 15.94, "PBE0-D3(BJ)": 15.63, "r²SCAN-D4": 15.48, "B2GP-PLYP-D3(BJ)": 15.76}, "agreement": "They agree on its sign, and span 0.46 eV (3% of ωB97M-V's).", "of_which_eV": {"zero-point": -0.29, "spin–orbit": 0.0}, "dissociation_energy_of_Si(NH2)(NMe2)3⁺_into_these_in_ωB97M-V_eV": 8.7}, {"dissociative attachment": "e⁻ + Si(NH2)(NMe2)3 → Si(NMe2)3⁻ + NH2", "eV": {"ωB97M-V": 3.7, "PBE0-D3(BJ)": 3.64, "r²SCAN-D4": 3.52, "B2GP-PLYP-D3(BJ)": 3.75}, "agreement": "They agree on its sign, and span 0.23 eV (6% of ωB97M-V's).", "of_which_eV": {"zero-point": -0.32, "spin–orbit": 0.0}}, {"dissociative attachment": "e⁻ + Si(NH2)(NMe2)3 → Si(NMe2)3 + NH2⁻", "eV": {"ωB97M-V": 4.16, "PBE0-D3(BJ)": 3.99, "r²SCAN-D4": 3.86, "B2GP-PLYP-D3(BJ)": 4.04}, "agreement": "They agree on its sign, and span 0.30 eV (7% of ωB97M-V's).", "of_which_eV": {"zero-point": -0.24, "spin–orbit": 0.0}}, {"ion pair": "e⁻ + Si(NH2)(NMe2)3 → Si(NMe2)3⁺ + NH2⁻ + e⁻", "eV": {"ωB97M-V": 8.94, "PBE0-D3(BJ)": 8.98, "r²SCAN-D4": 8.88, "B2GP-PLYP-D3(BJ)": 8.84}, "agreement": "They agree on its sign, and span 0.14 eV (2% of ωB97M-V's).", "of_which_eV": {"zero-point": -0.12, "spin–orbit": 0.0}}]}, {"parts": [{"species": "Si(NH2)(NMe2)2", "name": "amidobis(dimethylamido)silicon", "spins": {"Si(NH2)(NMe2)2": "doublet", "Si(NH2)(NMe2)2⁺": "singlet", "Si(NH2)(NMe2)2⁻": "singlet"}, "in_ωB97M-V_eV": {"adiabatic ionisation energy": 4.89, "adiabatic electron affinity": 1.07}}, {"species": "NMe2", "name": "dimethylaminyl radical", "spins": {"NMe2": "doublet", "NMe2⁺": "singlet", "NMe2⁻": "singlet"}, "in_ωB97M-V_eV": {"adiabatic ionisation energy, to NMe2⁺ (rearranged)": 5.76, "adiabatic electron affinity": 0.47}, "notes": ["NMe2⁺ has 1 stretched or broken C–H bond (1.97 Å) and 1 new N–H contact at a bonding distance (1.02 Å).", "In the search's def2-SVP, the lowest form with the neutral's bonds is a triplet 3.2 eV higher, which may not be a minimum."]}], "thresholds": [{"bond dissociation energy at 0 K": "Si(NH2)(NMe2)3 → Si(NH2)(NMe2)2 + NMe2", "eV": {"ωB97M-V": 4.31, "PBE0-D3(BJ)": 4.0, "r²SCAN-D4": 3.83, "B2GP-PLYP-D3(BJ)": 4.22}, "agreement": "They agree on its sign, and span 0.48 eV (11% of ωB97M-V's).", "of_which_eV": {"zero-point": -0.18, "spin–orbit": 0.0}}, {"dissociative ionisation": "e⁻ + Si(NH2)(NMe2)3 → Si(NH2)(NMe2)2⁺ + NMe2 + 2 e⁻", "eV": {"ωB97M-V": 9.21, "PBE0-D3(BJ)": 9.09, "r²SCAN-D4": 8.96, "B2GP-PLYP-D3(BJ)": 9.14}, "agreement": "They agree on its sign, and span 0.25 eV (3% of ωB97M-V's).", "of_which_eV": {"zero-point": -0.08, "spin–orbit": 0.0}, "dissociation_energy_of_Si(NH2)(NMe2)3⁺_into_these_in_ωB97M-V_eV": 1.96}, {"dissociative ionisation": "e⁻ + Si(NH2)(NMe2)3 → Si(NH2)(NMe2)2 + NMe2⁺ (rearranged) + 2 e⁻", "eV": {"ωB97M-V": 10.07, "PBE0-D3(BJ)": 9.89, "r²SCAN-D4": 9.82, "B2GP-PLYP-D3(BJ)": 9.95}, "agreement": "They agree on its sign, and span 0.25 eV (2% of ωB97M-V's).", "of_which_eV": {"zero-point": -0.03, "spin–orbit": 0.0}, "dissociation_energy_of_Si(NH2)(NMe2)3⁺_into_these_in_ωB97M-V_eV": 2.83}, {"dissociative attachment": "e⁻ + Si(NH2)(NMe2)3 → Si(NH2)(NMe2)2⁻ + NMe2", "eV": {"ωB97M-V": 3.25, "PBE0-D3(BJ)": 3.17, "r²SCAN-D4": 3.03, "B2GP-PLYP-D3(BJ)": 3.33}, "agreement": "They agree on its sign, and span 0.30 eV (9% of ωB97M-V's).", "of_which_eV": {"zero-point": -0.26, "spin–orbit": 0.0}}, {"dissociative attachment": "e⁻ + Si(NH2)(NMe2)3 → Si(NH2)(NMe2)2 + NMe2⁻", "eV": {"ωB97M-V": 3.85, "PBE0-D3(BJ)": 3.6, "r²SCAN-D4": 3.43, "B2GP-PLYP-D3(BJ)": 3.75}, "agreement": "They agree on its sign, and span 0.42 eV (11% of ωB97M-V's).", "of_which_eV": {"zero-point": -0.26, "spin–orbit": 0.0}}, {"ion pair": "e⁻ + Si(NH2)(NMe2)3 → Si(NH2)(NMe2)2⁺ + NMe2⁻ + e⁻", "eV": {"ωB97M-V": 8.74, "PBE0-D3(BJ)": 8.69, "r²SCAN-D4": 8.56, "B2GP-PLYP-D3(BJ)": 8.68}, "agreement": "They agree on its sign, and span 0.18 eV (2% of ωB97M-V's).", "of_which_eV": {"zero-point": -0.16, "spin–orbit": 0.0}}]}], "notes": ["In ωB97M-V the lowest dissociative ionisation here is e⁻ + Si(NH2)(NMe2)3 → Si(NH2)(NMe2)2⁺ + NMe2 + 2 e⁻, at 9.21 eV. It's the lowest in the other methods too.", "In ωB97M-V the lowest dissociative attachment here is e⁻ + Si(NH2)(NMe2)3 → Si(NH2)(NMe2)2⁻ + NMe2, at 3.25 eV. It's the lowest in the other methods too."]}, "structures": [{"species": "Si(NH2)(NMe2)3", "spin": "singlet", "in_ωB97X-D3(BJ)": {"parts": [{"part": "Si", "count": 1, "Hirshfeld_charge_e": 0.47}, {"part": "NH2", "count": 1, "distances_Å": {"Si–N": 1.722}, "Hirshfeld_charge_e": -0.11}, {"part": "NMe2", "count": 3, "distances_Å": {"Si–N": 1.72}, "Hirshfeld_charge_e": -0.11}], "angles_degrees": {"N–Si–N": [105, 110, 111, 113]}, "zero_point_energy_eV": 7.537, "atoms_Å": "Si 0.000 0.000 0.000; N 1.670 0.315 0.280; H 2.207 -0.223 0.941; H 2.029 1.252 0.186; C -0.507 0.388 -2.697; N -0.564 0.907 -1.348; C -0.647 2.352 -1.289; H -0.491 -0.711 -2.682; H -1.394 0.703 -3.277; H 0.391 0.735 -3.249; H -0.689 2.688 -0.242; H -1.557 2.721 -1.799; H 0.222 2.843 -1.774; C 0.893 -2.447 -1.016; N -0.086 -1.697 -0.255; C -1.316 -2.426 -0.032; H 1.790 -1.836 -1.187; H 0.499 -2.765 -2.002; H 1.197 -3.364 -0.476; H -1.842 -2.663 -0.979; H -2.000 -1.840 0.598; H -1.119 -3.384 0.485; C -0.592 0.258 2.684; N -0.998 0.490 1.314; C -2.404 0.806 1.182; H 0.492 0.084 2.740; H -1.102 -0.620 3.130; H -0.822 1.134 3.320; H -2.651 1.752 1.701; H -3.051 0.018 1.618; H -2.669 0.916 0.121"}}, {"species": "Si(NH2)(NMe2)3⁺", "spin": "doublet", "⟨S²⟩_in_ωB97M-V": 0.76, "starts_relaxed": {"by the learned potential": 36, "by DFT": 3}, "in_ωB97X-D3(BJ)": {"parts": [{"part": "Si", "count": 1, "Hirshfeld_charge_e": 0.51, "Hirshfeld_spin": 0.01}, {"part": "NH2", "count": 1, "distances_Å": {"Si–N": 1.683}, "Hirshfeld_charge_e": -0.03, "Hirshfeld_spin": 0.0}, {"part": "NMe2", "count": 2, "distances_Å": {"Si–N": 1.756}, "Hirshfeld_charge_e": 0.25, "Hirshfeld_spin": 0.49}, {"part": "NMe2", "count": 1, "distances_Å": {"Si–N": 1.676}, "Hirshfeld_charge_e": 0.03, "Hirshfeld_spin": 0.0}], "angles_degrees": {"N–Si–N": [94, 111, 112, 116]}, "zero_point_energy_eV": 7.525, "atoms_Å": "Si 0.000 0.000 0.000; N 1.442 0.215 0.842; H 2.087 -0.557 0.912; H 1.784 1.037 1.310; C -1.263 1.128 -2.236; N -0.218 1.231 -1.233; C 0.360 2.555 -1.098; H -1.636 0.099 -2.300; H -2.102 1.809 -2.004; H -0.857 1.424 -3.219; H 1.194 2.544 -0.386; H -0.400 3.285 -0.766; H 0.744 2.891 -2.075; C 0.312 -1.943 -1.917; N -0.260 -1.527 -0.640; C -0.781 -2.623 0.172; H 0.718 -1.078 -2.462; H -0.456 -2.420 -2.550; H 1.133 -2.667 -1.773; H -1.605 -3.137 -0.351; H -1.165 -2.248 1.132; H 0.003 -3.369 0.390; C -1.266 1.559 1.957; N -1.380 0.521 0.949; C -2.741 0.225 0.539; H -0.225 1.672 2.284; H -1.876 1.289 2.834; H -1.640 2.526 1.573; H -3.229 1.120 0.112; H -3.328 -0.087 1.418; H -2.752 -0.583 -0.202"}}], "run_times": ["ωB97X-D3(BJ) relaxations of a neutral species, with its vibrations, and its single points in four functionals and with spin–orbit coupling, and its ions at that structure, its Hartree–Fock orbitals and its dipole in small fields, in PySCF, 2 runs (28 to 31 atoms): 1,392 to 2,787 s each on 16 vCPUs (AMD EPYC, Intel Xeon).", "search over the ions' shapes, conformers and spins, with the learned potential OrbMol-v2, 5 runs (3 to 31 atoms): 16 to 398 s each on 4 vCPUs (AMD EPYC).", "ωB97X-D3(BJ) relaxations of a cation, with its vibrations, and its single points in four functionals and with spin–orbit coupling, in PySCF, 2 runs (28 to 31 atoms): 1,251 to 3,075 s each on 16 vCPUs (AMD EPYC, Intel Xeon).", "ωB97X-D3(BJ) relaxations of an anion, in PySCF (31 atoms): 377 s on 16 vCPUs (AMD EPYC).", "ωB97X-D3(BJ) relaxations of an anion, with its vibrations, and its single points in four functionals and with spin–orbit coupling, in PySCF (28 atoms): 1,355 s on 16 vCPUs (AMD EPYC).", "ωB97X-D3(BJ) relaxations of a neutral species, with its vibrations, and its single points in four functionals and with spin–orbit coupling, and its ions at that structure, its Hartree–Fock orbitals and its dipole in small fields, in PySCF, 2 runs (3 to 9 atoms): 36 to 333 s each on 4 vCPUs (AMD EPYC).", "ωB97X-D3(BJ) relaxations of a cation, with its vibrations, and its single points in four functionals and with spin–orbit coupling, in PySCF, 2 runs (3 to 9 atoms): 22 to 185 s each on 4 vCPUs (AMD EPYC, Intel Xeon).", "ωB97X-D3(BJ) relaxations of an anion, with its vibrations, and its single points in four functionals and with spin–orbit coupling, in PySCF, 2 runs (3 to 9 atoms): 26 to 236 s each on 4 vCPUs (AMD EPYC).", "ωB97X-D3(BJ) relaxations of a neutral species, with its vibrations, and its single points in four functionals and with spin–orbit coupling, and its ions at that structure, its Hartree–Fock orbitals and its dipole in small fields, in PySCF (22 atoms): 1,636 s on 8 vCPUs (AMD EPYC).", "ωB97X-D3(BJ) relaxations of a cation, with its vibrations, and its single points in four functionals and with spin–orbit coupling, in PySCF (22 atoms): 763 s on 8 vCPUs (AMD EPYC).", "ωB97X-D3(BJ) relaxations of an anion, with its vibrations, and its single points in four functionals and with spin–orbit coupling, in PySCF (22 atoms): 1,158 s on 8 vCPUs (AMD EPYC)."]}